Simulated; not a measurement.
{"formula": "Ti3Ni5", "space_group": "P4/mmm", "property": "Bader charges", "method": {"name": "r²SCAN, with Bader's analysis of the density", "program": "our DFT code", "known_error": "In our tests on over 100 crystals, our DFT code's and VASP's mean charges of an element differed by 0.01 e in the median, and by about 0.3 e at most, in perchlorates, where our DFT code's match a calculation with all the electrons."}, "notes": ["Sites are numbered by element in the order of the structure's list, and are given only where an element's atoms differ by 0.05 e or more.", "A Bader charge is not an oxidation state: in a salt it's usually smaller, and in an alloy it also counts how the atoms share the space.", "Our own script averages the atoms' charges, and gives any maximum of the density on a bond between two like atoms of a non-metal or metalloid to those atoms.", "Electrons between the atoms, as in an electride, count as an atom's unless the density has a maximum there."], "structure": {"cell": {"a": 3.072, "c": 10.568}, "sites": [["Ti", "1a", 0, 0, 0], ["Ti", "2h", 0.5, 0.5, 0.3604], ["Ni", "1b", 0, 0, 0.5], ["Ni", "2g", 0, 0, 0.2509], ["Ni", "2h", 0.5, 0.5, 0.1225]], "relaxed_in": "r²SCAN", "starting_structure": "a calculated one from the Alexandria database"}, "values": {"mean_charges_e": {"Ti": 1.39, "Ni": -0.83}, "charges_of_unlike_sites_e": {"Ni1": -1.16, "Ni2": -0.78, "Ni3": -0.73}, "mean_basin_volumes_Å3": {"Ti": 9.5, "Ni": 14.3}}, "ground_state": {"method": "r²SCAN", "program": "our DFT code", "energy_above_hull_meV_per_atom": 31, "magnetic_order": "none"}, "run_times": {"this_property": ["Our DFT code, r²SCAN single point with Bader charges (8 atoms, 864 k-points): 30 s on 4 vCPUs (AMD EPYC)."]}}